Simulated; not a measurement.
{"formula": "Sc2FeInC", "space_group": "P4/mmm", "property": "magnetic ground state among collinear orders", "method": {"name": "r²SCAN", "program": "dft", "known_error": "On metals of V to Ni other than oxides and halides in our tests, it told rightly whether a magnet has a net moment or is an antiferromagnet in 82 of 96, made strong magnets' net moments 14% too large on average, and gave moments to 13 of 22 that have no magnetic order. Its competing phases and elements may have used any of our builds. Put on one zero, their energies agreed within 0.13 meV per atom in nine of ten, but about one magnetic run in fifty ended in another state."}, "notes": ["The moments are spins alone, and a site's is that within a sphere whose radius is about 0.4 of its atom's shortest bond.", "r²SCAN puts the magnetic metals Cr, Fe and Co too low in energy beside many of their compounds, so one that has been made can seem unstable, most of all where that element is among its competing phases.", "Plain r²SCAN's moments in the antiferromagnetic metals that we tested were about right where the measured ones are large, but 1 to 2 μB too high where those are about 2 μB or less. Plain r²SCAN also gives moments, small or large, to many metals that have no magnetic order."], "caution": "Some of these results are doubtful; see the notes after them.", "structure": {"cell": {"a": 4.636, "c": 3.801}, "sites": [["Sc", "2e", 0, 0.5, 0.5], ["Fe", "1a", 0, 0, 0], ["In", "1c", 0.5, 0.5, 0], ["C", "1b", 0, 0, 0.5]], "relaxed_in": "r²SCAN", "starting_structure": "a calculated one from the Alexandria database"}, "values": {"magnetic_order": "antiferromagnetic", "kind_of_order_is_decided_in_this_method": true, "net_moment_μB_per_formula_unit": 0.0, "site_moments_μB": {"Fe": [2.11, -2.11]}, "list_of_orders": [{"order": "the ground state's order (spins opposed in all of the Fe–Fe pairs at 3.87 Å, none at 4.59 Å and none at 6.49 Å)", "energy_meV_per_magnetic_atom": -254}, {"order": "spins opposed in all of the Fe–Fe pairs at 3.87 Å, 1/4 at 4.59 Å and half at 6.49 Å", "energy_meV_per_magnetic_atom": -245}, {"order": "spins opposed in all of the Fe–Fe pairs at 3.87 Å, half at 4.59 Å and all at 6.49 Å", "energy_meV_per_magnetic_atom": -241}, {"order": "spins opposed in all of the Fe–Fe pairs at 3.87 Å, half at 4.59 Å and half at 6.49 Å", "energy_meV_per_magnetic_atom": -235}, {"order": "parallel spins", "energy_meV_per_magnetic_atom": 0}]}, "ground_state": {"method": "r²SCAN", "program": "dft", "energy_above_hull_meV_per_atom": 50}, "notes_on_the_results": {"notes": ["By their coarse meshes of k-points, the list's energies can be several meV off.", "Spins are opposed in all of the Fe–Fe pairs at 3.80 Å and in none at 4.64 Å. The spins form alternating (001) layers, 3.8 Å apart.", "This is the lowest state found from 13 collinear starts. The list's distances and energies, per Fe, are from rougher runs with fewer k-points, on the structure relaxed from parallel spins. With the two compared states relaxed and with the full k-points, this state lies 271 meV per Fe below parallel spins. The list leaves out further states, from −193 up."]}}